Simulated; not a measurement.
{"material": "ZrO2 with In on 3.12% of the cation sites and Ta on 3.12% of the cation sites, stress-free", "series": ["Fluorite oxides with 1 In on cation sites and 1 Ta on cation sites, in a cell of 32 formula units, stress-free: the host changes", "ZrO2 with 1 X on cation sites and 1 Ta on cation sites, in a cell of 32 formula units, stress-free: the element X changes", "ZrO2 with n In on cation sites and n Ta on cation sites, in a cell of 32 formula units, stress-free: the number n changes"], "method": "Plane-wave PAW DFT in our DFT code, with static nuclei, in a neutral periodic cell of 32 formula units, Zr30InTaO64. Structures were searched with the learned potential PET-MAD, which also proposed the steps, and relaxed on r²SCAN+rVV10's forces at the k-point (¼, ¼, ¼). Values in r²SCAN, PBEsol and LDA are each relaxed again in that functional, on its own lattice, and HSE06's are single points on the r²SCAN+rVV10 structures. Energies, gaps and charges are taken on four k-points that include Γ, after a search for lower electronic states, which also tries spin in the main method, and in the others if the gap is narrow. A gap is between the last filled and the first empty level there, a defect's included. The smooth cutoff is centred at 570 eV, or 510 eV in HSE06. The cell's edges are free and its angles held, but for the monoclinic phase's own. The polar phase's long axis is a, its polar and spacer layers alternate along b, and its polar axis is c. Space groups are those of the pure oxides. Each phase was tested for a plateau by relaxing its atoms further, towards 0.001 eV/Å, and then its cell if they moved, and any fall of over 0.5 meV per formula unit was kept. The cations are in one fixed quasi-random arrangement. Coordinations are Hoppe's effective ones, with their weighted bond lengths. The search for the tetragonal phase leans against forms in which Hf and Zr lose their eighth bond, and of two searches for a sevenfold phase, one that keeps it whole is preferred to one that half collapses. Two cells' levels are lined up by the mean electrostatic potential at their O atoms. There is no vibrational, surface or interface energy.", "known_errors": ["The checks against measurements give mean differences, for r²SCAN+rVV10 unless another method is named. Our marks were set beforehand. A value's is in brackets, and changes between compositions or stresses have to be within 50% of their size, with 80% going the right way.", "The polar phase's lattice constants, against measured ones of HfO2 with Ce, Y or Zr and of ZrO2: 0.6% off on 16 values (mark 1%). This met our marks.", "The HSE06 gap, against a film of Hf0.5Zr0.5O2: 6% too high on 1 value (mark 10%). This met our marks.", "The tetragonal phase's energy over the monoclinic's at 0 K, against the heats of that change in hot HfO2 and ZrO2: 28% too high on 2 values (mark 30%); the change is 98% off. This missed our marks.", "Whether the dopants with which one lab found a high remanent polarisation (Y, La, Sr, Ba, Nd, Sm and Er) favour polar over monoclinic HfO2, at 6.25%, more than those with a low one (Al, Ga, In, Mg, Co and Ni): 42 of 42 pairs go the right way. This met our marks. The order within either group wasn't tested.", "Which way HfO2's phases move with more Y, Sr, Ba, Mg or Ce, against experiment: 5 of 6 go the right way. This met our marks. The wrong one is Mg's.", "Other dopants weren't checked, nor the effects of vacancies or strain.", "VASP's r²SCAN+rVV10 differs by 6% on 23 energies (of 36 meV per formula unit on average).", "In undoped crystals, on 33 energies (of 47 meV per formula unit on average), the differences from the RPA are 6% for r²SCAN+rVV10, 33% for r²SCAN, 13% for PBEsol, 35% for LDA and 50% for HSE06.", "A doped cell's stress-free phases are searched twice, the second time harder. So a lower form may remain.", "Another quasi-random arrangement of the dopants changed 84 energies between phases by 24% on average, and 28 meV per formula unit at most."], "energy_over_the_polar_phase_meV_per_formula_unit": {"monoclinic (P2₁/c)": {"r²SCAN+rVV10": -31.9, "r²SCAN": -47.8, "PBEsol": -49.9, "LDA": -37.0, "HSE06": -59.2, "methods_agree_on_the_sign": "yes"}, "antipolar orthorhombic (Pbca)": {"r²SCAN+rVV10": -14.4, "r²SCAN": -10.2, "PBEsol": -11.7, "LDA": -14.0, "HSE06": -7.5, "methods_agree_on_the_sign": "yes"}, "tetragonal (P4₂/nmc)": {"r²SCAN+rVV10": 29.4, "r²SCAN": 31.9, "PBEsol": 28.8, "LDA": 15.2, "HSE06": 33.5, "methods_agree_on_the_sign": "yes"}}, "lowest_of_these": {"r²SCAN+rVV10": "monoclinic", "r²SCAN": "monoclinic", "PBEsol": "monoclinic", "LDA": "monoclinic", "HSE06": "monoclinic"}, "r²SCAN+rVV10_over_the_polar_phase_in_two_other_quasi_random_arrangements_searched_once_meV_per_formula_unit": [{"monoclinic": -32.9, "antipolar": -15.3, "tetragonal": 28.2}, {"monoclinic": -32.4, "antipolar": -13.3, "tetragonal": 29.3}], "changes": {"from": "ZrO2, stress-free", "the monoclinic (P2₁/c) phase's energy over the polar phase's, in meV per formula unit": {"r²SCAN+rVV10": 2.3, "r²SCAN": 2.6, "PBEsol": 2.8, "LDA": 2.5, "HSE06": 3.5, "methods_agree_on_the_sign": "yes"}, "the antipolar orthorhombic (Pbca) phase's energy over the polar phase's, in meV per formula unit": {"r²SCAN+rVV10": -0.6, "r²SCAN": -0.2, "PBEsol": -0.5, "LDA": -0.8, "HSE06": -0.1, "methods_agree_on_the_sign": "too close to tell"}, "the tetragonal (P4₂/nmc) phase's energy over the polar phase's, in meV per formula unit": {"r²SCAN+rVV10": 2.6, "r²SCAN": 1.5, "PBEsol": 2.8, "LDA": 5.1, "HSE06": 1.8, "methods_agree_on_the_sign": "too close to tell"}, "the polar phase's gap, in eV": {"r²SCAN+rVV10": -0.27, "r²SCAN": -0.26, "PBEsol": -0.25, "LDA": -0.28, "HSE06": -0.27, "methods_agree_on_the_sign": "yes"}, "the polar phase's last filled and first empty levels, in eV": {"HSE06": [0.02, -0.25]}}, "phases": {"polar orthorhombic (Pca2₁)": {"search": "PET-MAD relaxed 51 starts, of which 51 kept this phase, and r²SCAN+rVV10 refined 2.", "r²SCAN+rVV10": {"a_b_c_A": [5.269, 5.057, 5.081], "volume_per_cation_site_A3": 33.85, "by_element": {"In": {"coordination": 6.6, "bond_A": 2.201, "bader_charge_e": 2.04}, "Zr": {"coordination": 6.7, "bond_A": 2.146, "bader_charge_e": 2.69}, "Ta": {"coordination": 6.6, "bond_A": 2.045, "bader_charge_e": 3.04}, "O": {"coordination": 3.4, "bond_A": 2.141, "bader_charge_e": -1.34}}, "mean_anion_shifts_from_fluorite_A": {"tetragonal_along_a": 0.359, "polar_along_c": 0.287, "antipolar_along_c": 0.282}, "rms_shift_from_the_pure_phase_A": 0.04}, "r²SCAN": {"a_b_c_A": [5.286, 5.068, 5.096]}, "PBEsol": {"a_b_c_A": [5.257, 5.048, 5.07]}, "LDA": {"a_b_c_A": [5.213, 5.013, 5.03]}, "gap_eV": {"r²SCAN+rVV10": 4.13, "r²SCAN": 4.14, "PBEsol": 3.62, "LDA": 3.62, "HSE06": 5.25}}, "monoclinic (P2₁/c)": {"search": "PET-MAD relaxed 51 starts, of which 51 kept this phase, and r²SCAN+rVV10 refined 2.", "r²SCAN+rVV10": {"a_b_c_A": [5.286, 5.123, 5.228], "angles_deg": [90.0, 90.0, 99.1], "volume_per_cation_site_A3": 34.95, "by_element": {"In": {"coordination": 6.6, "bond_A": 2.196, "bader_charge_e": 2.04}, "Zr": {"coordination": 6.7, "bond_A": 2.141, "bader_charge_e": 2.68}, "Ta": {"coordination": 6.6, "bond_A": 2.045, "bader_charge_e": 3.03}, "O": {"coordination": 3.4, "bond_A": 2.14, "bader_charge_e": -1.34}}}, "r²SCAN": {"a_b_c_A": [5.329, 5.149, 5.22], "angles_deg": [90.0, 90.0, 99.3]}, "PBEsol": {"a_b_c_A": [5.294, 5.124, 5.207], "angles_deg": [90.0, 90.0, 99.5]}, "LDA": {"a_b_c_A": [5.237, 5.081, 5.179], "angles_deg": [90.0, 90.0, 99.4]}, "gap_eV": {"r²SCAN+rVV10": 4.05, "r²SCAN": 4.02, "PBEsol": 3.49, "LDA": 3.51, "HSE06": 5.13}, "last_filled_and_first_empty_levels'_shifts_from_the_polar_phase_eV": {"HSE06": [0.0, -0.13]}}, "antipolar orthorhombic (Pbca)": {"search": "PET-MAD relaxed 51 starts, of which 51 kept this phase, and r²SCAN+rVV10 refined 2.", "r²SCAN+rVV10": {"a_b_c_A": [5.256, 5.029, 5.082], "volume_per_cation_site_A3": 33.58, "by_element": {"In": {"coordination": 6.8, "bond_A": 2.209, "bader_charge_e": 2.04}, "Zr": {"coordination": 6.8, "bond_A": 2.149, "bader_charge_e": 2.69}, "Ta": {"coordination": 6.7, "bond_A": 2.051, "bader_charge_e": 3.04}, "O": {"coordination": 3.4, "bond_A": 2.144, "bader_charge_e": -1.34}}}, "r²SCAN": {"a_b_c_A": [5.265, 5.042, 5.096]}, "PBEsol": {"a_b_c_A": [5.245, 5.019, 5.071]}, "LDA": {"a_b_c_A": [5.208, 4.983, 5.03]}, "gap_eV": {"r²SCAN+rVV10": 4.13, "r²SCAN": 4.12, "PBEsol": 3.61, "LDA": 3.62, "HSE06": 5.25}, "last_filled_and_first_empty_levels'_shifts_from_the_polar_phase_eV": {"HSE06": [-0.12, -0.13]}}, "tetragonal (P4₂/nmc)": {"search": "PET-MAD relaxed 51 starts, of which 51 kept this phase, and r²SCAN+rVV10 refined 6.", "r²SCAN+rVV10": {"a_b_c_A": [5.211, 5.081, 5.08], "volume_per_cation_site_A3": 33.62, "by_element": {"In": {"coordination": 6.1, "bond_A": 2.18, "bader_charge_e": 2.03}, "Zr": {"coordination": 6.6, "bond_A": 2.153, "bader_charge_e": 2.7}, "Ta": {"coordination": 4.6, "bond_A": 1.948, "bader_charge_e": 3.0}, "O": {"coordination": 3.3, "bond_A": 2.146, "bader_charge_e": -1.34}}, "rms_shift_from_the_pure_phase_A": 0.06, "share_of_Hf_and_Zr_with_eight_bonds_of_those_that_vacancies_allow": 1}, "r²SCAN": {"a_b_c_A": [5.237, 5.092, 5.091]}, "PBEsol": {"a_b_c_A": [5.19, 5.069, 5.069]}, "LDA": {"a_b_c_A": [5.12, 5.031, 5.032]}, "gap_eV": {"r²SCAN+rVV10": 4.43, "r²SCAN": 4.46, "PBEsol": 3.93, "LDA": 3.91, "HSE06": 5.56}, "last_filled_and_first_empty_levels'_shifts_from_the_polar_phase_eV": {"HSE06": [-0.17, 0.14]}}, "non-polar orthorhombic (Pbcn)": {"search": "PET-MAD relaxed 51 starts, of which 51 kept this phase, and r²SCAN+rVV10 refined 2.", "not_found": "In r²SCAN+rVV10 it relaxed to a structure nearer to the tetragonal phase. It ended 0.06 Å rms from the pure tetragonal phase, with 0 atoms over 0.7 Å from its sites, and 2% of the way to the antipolar phase. That end lies at +29.4 meV per formula unit from the polar phase."}}, "r²SCAN+rVV10_structure_of_the_polar_phase": {"cell_A": [[10.539, 0.0, 0.0], [0.0, 10.114, 0.0], [0.0, 0.0, 10.162]], "fractional_positions": {"In": "0.0152 0.0062 0.0029", "Zr": "0.0163 0.0085 0.4990; 0.9846 0.2404 0.2491; 0.9857 0.2394 0.7505; 0.0149 0.5085 0.0000; 0.0145 0.5085 0.5005; 0.9833 0.7430 0.2516; 0.9840 0.7433 0.7517; 0.2343 0.0098 0.2494; 0.2333 0.0081 0.7499; 0.2632 0.2400 0.9968; 0.2657 0.2413 0.4999; 0.2345 0.5083 0.7506; 0.2660 0.7433 0.9984; 0.2648 0.7418 0.5010; 0.5146 0.0094 0.0004; 0.5158 0.0071 0.4999; 0.4867 0.2420 0.2520; 0.4847 0.2407 0.7498; 0.5155 0.5083 0.9993; 0.5160 0.5068 0.5009; 0.4842 0.7417 0.2487; 0.4854 0.7413 0.7494; 0.7354 0.0093 0.2483; 0.7354 0.0091 0.7508; 0.7656 0.2411 0.9995; 0.7668 0.2413 0.5005; 0.7343 0.5094 0.2497; 0.7355 0.5082 0.7501; 0.7664 0.7427 0.9990; 0.7647 0.7418 0.5007", "Ta": "0.2329 0.5095 0.2495", "O": "0.1354 0.1502 0.1290; 0.1169 0.1451 0.3763; 0.1342 0.1434 0.6243; 0.1204 0.1482 0.8734; 0.0707 0.4159 0.1879; 0.1882 0.4128 0.4217; 0.0684 0.4082 0.6774; 0.1838 0.4112 0.9320; 0.1405 0.6394 0.1296; 0.1171 0.6410 0.3734; 0.1348 0.6431 0.6254; 0.1155 0.6432 0.8770; 0.0690 0.9080 0.1891; 0.1858 0.9106 0.4321; 0.0664 0.9094 0.6785; 0.1860 0.9074 0.9267; 0.3832 0.1129 0.1261; 0.3664 0.1057 0.3759; 0.3841 0.1063 0.6250; 0.3668 0.1048 0.8754; 0.3134 0.3521 0.1872; 0.4356 0.3379 0.4332; 0.3163 0.3403 0.6803; 0.4321 0.3403 0.9316; 0.3798 0.6011 0.1287; 0.3595 0.6014 0.3710; 0.3846 0.6055 0.6239; 0.3667 0.6063 0.8754; 0.3185 0.8419 0.1783; 0.4345 0.8363 0.4307; 0.3170 0.8391 0.6805; 0.4355 0.8386 0.9317; 0.6334 0.1453 0.1258; 0.6164 0.1439 0.3753; 0.6346 0.1437 0.6253; 0.6140 0.1443 0.8759; 0.5664 0.4094 0.1804; 0.6844 0.4092 0.4300; 0.5666 0.4094 0.6806; 0.6827 0.4101 0.9305; 0.6321 0.6443 0.1256; 0.6134 0.6427 0.3757; 0.6345 0.6430 0.6255; 0.6167 0.6443 0.8752; 0.5654 0.9112 0.1818; 0.6843 0.9102 0.4307; 0.5657 0.9098 0.6801; 0.6826 0.9117 0.9320; 0.8813 0.1072 0.1257; 0.8671 0.1065 0.3747; 0.8850 0.1054 0.6243; 0.8614 0.1122 0.8716; 0.8193 0.3427 0.1804; 0.9360 0.3396 0.4312; 0.8176 0.3407 0.6797; 0.9353 0.3410 0.9319; 0.8852 0.6071 0.1258; 0.8647 0.6054 0.3765; 0.8849 0.6063 0.6259; 0.8661 0.6034 0.8759; 0.8153 0.8391 0.1820; 0.9345 0.8382 0.4321; 0.8151 0.8399 0.6802; 0.9300 0.8362 0.9280"}}, "run_times": ["one phase's search with PET-MAD, and its r²SCAN+rVV10 relaxations in our DFT code, 20 runs (96 atoms): 110 to 490 s each on 8 vCPUs (AMD EPYC).", "tighter r²SCAN+rVV10 relaxations of the phases in our DFT code, 12 runs (96 atoms): 46 to 176 s each on 8 vCPUs (AMD EPYC, Intel Xeon).", "r²SCAN+rVV10 single points in our DFT code, with a search for lower electronic states and Bader charges (96 atoms): 799 s on 16 vCPUs (AMD EPYC).", "the phases, bands and saddle relaxed again in r²SCAN, in our DFT code, with steps from PET-MAD (96 atoms): 1,657 s on 8 vCPUs (AMD EPYC).", "tighter r²SCAN relaxations of the phases in our DFT code (96 atoms): 156 s on 8 vCPUs (AMD EPYC).", "r²SCAN single points in our DFT code, with a search for lower electronic states (96 atoms): 270 s on 16 vCPUs (AMD EPYC).", "the phases, bands and saddle relaxed again in PBEsol, in our DFT code, with steps from PET-MAD (96 atoms): 766 s on 8 vCPUs (AMD EPYC).", "tighter PBEsol relaxations of the phases in our DFT code (96 atoms): 173 s on 8 vCPUs (Intel Xeon).", "PBEsol single points in our DFT code, with a search for lower electronic states (96 atoms): 95 s on 16 vCPUs (AMD EPYC).", "the phases, bands and saddle relaxed again in LDA, in our DFT code, with steps from PET-MAD (96 atoms): 1,687 s on 8 vCPUs (AMD EPYC).", "tighter LDA relaxations of the phases in our DFT code (96 atoms): 212 s on 8 vCPUs (AMD EPYC).", "LDA single points in our DFT code, with a search for lower electronic states (96 atoms): 95 s on 16 vCPUs (AMD EPYC).", "HSE06 single points in our DFT code, with a search for lower electronic states (96 atoms): 68 s on one H200.", "r²SCAN+rVV10 single points in our DFT code, with a search for lower electronic states, 3 runs (96 atoms): 105 to 247 s each on 16 vCPUs (AMD EPYC, Intel Xeon).", "HSE06 single points in our DFT code, with a search for lower electronic states (96 atoms): 63 s on one H100."]}